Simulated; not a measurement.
{"formula": "CaCuSiO4·H2O", "space_group": "P2_1/c", "property": "magnetic ground state among collinear orders", "method": {"name": "r²SCAN+U (U = 3 eV on Cu)", "program": "dft", "known_error": "It can choose the wrong order, or give one to a crystal that really has none, and on three antiferromagnets of divalent Cu in our tests, r²SCAN with a U made the strongest coupling 1.3 to 1.9 times the measured one. Its competing phases and elements may have used one too. Put on one zero, their energies agreed within 0.13 meV per atom in nine of ten, but about one magnetic run in fifty ended in another state."}, "notes": ["The moments are spins alone, and a site's is that within a sphere whose radius is about 0.4 of its atom's shortest bond.", "A label such as Cu1 counts that element's sites, in the structure's order.", "In our tests on ten oxides and oxychlorides of divalent Cu, the gap in r²SCAN with a U missed measured ones by 0.4 eV on average, and was from 1.0 too narrow to 0.4 too wide."], "caution": "Some of these results are doubtful; see the notes after them.", "structure": {"cell": {"a": 5.02, "b": 16.082, "c": 5.342, "beta": 102.98}, "sites": [["Ca", "4e", 0.1503, 0.1767, 0.3448], ["Cu", "2a", 0, 0, 0], ["Cu", "2d", 0.5, 0, 0.5], ["H", "4e", 0.1505, 0.6684, 0.7346], ["H", "4e", 0.3278, 0.739, 0.9097], ["Si", "4e", 0.4796, 0.1117, 0.9695], ["O", "4e", 0.1462, 0.7088, 0.8718], ["O", "4e", 0.1868, 0.6034, 0.4658], ["O", "4e", 0.344, 0.0543, 0.1685], ["O", "4e", 0.3448, 0.0859, 0.6729], ["O", "4e", 0.3982, 0.2062, 0.0271]], "relaxed_in": "r²SCAN+U (U = 3 eV on Cu)", "starting_structure": "a measured one from the Crystallography Open Database"}, "values": {"magnetic_order": "antiferromagnetic", "kind_of_order_is_decided_in_this_method": true, "net_moment_μB_per_formula_unit": 0.0, "site_moments_μB": {"Cu1": [0.7, -0.7], "Cu2": [0.7, -0.7], "O2": [0.06, -0.06], "O4": [0.05, -0.05]}, "list_of_orders": [{"order": "the ground state's order (spins opposed in all of the Cu1–Cu2 pairs at 3.23 Å, none at 4.06 Å and half at 8.42 Å)", "energy_meV_per_magnetic_atom": -6.0}, {"order": "spins opposed in all of the Cu1–Cu2 pairs at 3.23 Å, all at 4.06 Å and all at 8.42 Å", "energy_meV_per_magnetic_atom": -4.9}, {"order": "spins opposed in all of the Cu1–Cu2 pairs at 3.23 Å, all at 4.06 Å and none at 8.42 Å", "energy_meV_per_magnetic_atom": -4.9}, {"order": "spins opposed in all of the Cu1–Cu2 pairs at 3.23 Å, all at 4.06 Å and half at 8.42 Å", "energy_meV_per_magnetic_atom": -4.8}, {"order": "parallel spins", "energy_meV_per_magnetic_atom": 0}]}, "ground_state": {"method": "r²SCAN+U", "program": "dft", "energy_above_hull_meV_per_atom": 0}, "notes_on_the_results": {"notes": ["By their coarse meshes of k-points, the list's energies can be several meV off.", "Spins are opposed in all of the Cu1–Cu2 pairs at 3.23 Å and in none at 4.06 Å. The spins form (101) layers 1.6 Å apart, two up and two down.", "This is the lowest state found from 17 collinear starts. The list's distances and energies, per Cu, are from rougher runs with fewer k-points, on the structure relaxed from parallel spins. With the full k-points, and relaxed only where that promised a gain, this state lies 6.0 meV per Cu below parallel spins. Relaxing this order promised next to no gain, so its structure is the one to which the parallel start relaxed. The list leaves out further states, from −3.9 up.", "The electrons with a U may settle in several states, and this is the lowest that a search found in this cell."]}}